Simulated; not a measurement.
{"formula": "SrPdSi", "space_group": "P2_13", "property": "Bader charges", "method": {"name": "r²SCAN, with Bader's analysis of the density", "program": "our DFT code", "known_error": "In our tests on over 100 crystals, our DFT code's and VASP's mean charges of an element differed by 0.01 e in the median, and by about 0.3 e at most, in perchlorates, where our DFT code's match a calculation with all the electrons."}, "notes": ["A Bader charge is not an oxidation state: in a salt it's usually smaller, and in an alloy it also counts how the atoms share the space.", "Our own script averages the atoms' charges, and gives any maximum of the density on a bond between two like atoms of a non-metal or metalloid to those atoms.", "Electrons between the atoms, as in an electride, count as an atom's unless the density has a maximum there."], "caution": "The crystal's structure or ground state is in some doubt; see the notes after the results.", "structure": {"cell": {"a": 6.527}, "sites": [["Sr", "4a", 0.1195, 0.1195, 0.1195], ["Pd", "4a", 0.8405, 0.8405, 0.8405], ["Si", "4a", 0.4117, 0.4117, 0.4117]], "relaxed_in": "r²SCAN", "starting_structure": "a calculated one from the Materials Project"}, "values": {"mean_charges_e": {"Sr": 1.38, "Pd": -1.38, "Si": 0.0}, "mean_basin_volumes_Å3": {"Sr": 20.0, "Pd": 27.8, "Si": 21.7}}, "ground_state": {"method": "r²SCAN", "program": "our DFT code", "energy_above_hull_meV_per_atom": 0, "magnetic_order": "none"}, "notes_on_the_results": {"notes": ["The remaining notes are on the crystal's structure and ground state.", "Learned potentials relaxed some other structures of this formula and put them higher, and DFT didn't calculate them, so one may still be lower."]}, "run_times": {"this_property": ["Our DFT code, r²SCAN single point with Bader charges (12 atoms, 432 k-points): 17 s on 4 vCPUs (AMD EPYC)."]}}